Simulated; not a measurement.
{"formula": "Zr9Mo4Ni", "space_group": "P6_3/mmc", "property": "electric field gradients and quadrupole couplings", "method": {"name": "r²SCAN", "program": "our DFT code", "known_error": "In our tests on 74 crystals, 83 quadrupole couplings of various elements lay typically 10% from the measured ones, and within 25% four times in five, though small ones can be far off."}, "notes": ["The gradients are for atoms at rest. Vzz is the tensor's principal value of largest size. A coupling is the size of eQVzz/h, for the isotope's tabulated quadrupole moment Q (Stone, IAEA, INDC(NDS)-0833, 2021). A site's number counts its element's sites in the structure's order.", "The gradient at Ni is less sure than the known error says. In our repeats of gradients over 0.3 × 10²¹ V/m² that passed our other checks, our DFT code's and VASP's sizes differed by over a quarter at 17 of 48 sites of Ni and 12 of 44 of Ir, against 4% of all others."], "caution": "Some of these results are doubtful; see the notes after them.", "values": {"sites": {"Zr1": {"Vzz_1e21_V_per_m2": -7.28, "asymmetry": 0.69, "isotope": "91Zr", "quadrupole_coupling_size_MHz": 31.0, "highest_NQR_line_MHz": 8.63}, "Zr2": {"Vzz_1e21_V_per_m2": -4.45, "asymmetry": 0.44, "isotope": "91Zr", "quadrupole_coupling_size_MHz": 18.9, "highest_NQR_line_MHz": 5.48}, "Mo1": {"Vzz_1e21_V_per_m2": 8.46, "asymmetry": 0.0, "Vzz_axis": "along c", "isotope": "95Mo", "quadrupole_coupling_size_MHz": 4.5, "highest_NQR_line_MHz": 1.35}, "Mo2": {"Vzz_1e21_V_per_m2": -3.7, "asymmetry": 0.62, "Vzz_axis": "at right angles to c", "isotope": "95Mo", "quadrupole_coupling_size_MHz": 1.97, "highest_NQR_line_MHz": 0.555}, "Ni": {"Vzz_1e21_V_per_m2": 6.51, "asymmetry": 0.0, "isotope": "61Ni", "quadrupole_coupling_size_MHz": 25.5, "highest_NQR_line_MHz": 12.8}}}, "structure": {"cell": {"a": 8.805, "c": 8.419}, "sites": [["Zr", "6h", 0.5424, 0.0848, 0.25], ["Zr", "12k", 0.1996, 0.3992, 0.0573], ["Mo", "2a", 0, 0, 0], ["Mo", "6h", 0.8901, 0.7802, 0.25], ["Ni", "2c", "1/3", "2/3", 0.25]], "relaxed_in": "r²SCAN", "starting_structure": "a calculated one from the Materials Project"}, "ground_state": {"method": "r²SCAN", "program": "our DFT code", "energy_above_hull_meV_per_atom": 0, "magnetic_order": "none"}, "notes_on_the_results": {"notes": ["By Löwdin's projections, Mo1's d orbitals hold 5.36 electrons, and dxy + dx²−y² − (dxz + dyz)/2 − dz² is −0.05, with z along the axis of Vzz; Mo2's d orbitals hold 5.42 electrons, and dxy + dx²−y² − (dxz + dyz)/2 − dz² is −0.03, with z along the axis of Vzz. These counts move charge from anions to cations, so they compare only between sites with like neighbours, and to about 0.03 electron. A positive imbalance makes Vzz more positive, but uneven p orbitals, which aren't counted, often outweigh it.", "At Zr1, Zr2 and Ni, a coarser mesh of k-points may change the gradient by up to a quarter, or by 0.04 × 10²¹ V/m² where it is small."]}, "run_times": {"this_property": ["Our DFT code, r²SCAN single point with electric field gradients, 2 runs (28 atoms): 19 s (5×5×5 k-mesh) and 30 s (6×6×6 k-mesh) on 16 vCPUs (AMD EPYC).", "Our DFT code, r²SCAN single point (28 atoms, 6×6×6 k-mesh): 39 s on 16 vCPUs (AMD EPYC).", "Together these used 23 vCPU-minutes."]}}